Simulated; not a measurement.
{"formula": "Mg6Pt5", "space_group": "Cmmm", "property": "optical response and colour of a metal", "method": {"name": "r²SCAN", "program": "dft", "known_error": "In our tests on 21 metals, its reflectance near 633 nm missed the measured one by 4 percentage points in the median, but by 19 to 28 in copper, TiN and AuAl₂, and in an earlier test by 38 in VN."}, "notes": ["The spectrum is that of independent particles, without local fields or spin–orbit coupling. The free electrons' damping isn't calculated, but taken as 0.1 eV. The transitions between bands are smeared by 0.1 eV, and their lifetimes, which would smooth peaks and dips, are left out.", "A reflectance is a flat surface's at normal incidence, and the colour is that of its mirror reflection in daylight. They and ε are means over polarisations. The film is free-standing and has that mean ε, and the sunlight is AM1.5G. The sphere is far smaller than the wavelength, and a value for a range is a mean over photon energy.", "The lowest plasmon is taken as the first energy at which ε₁ rises through zero with an ε₂ under 2, or under 5 if that zero is sharp. The strongest peak of energy loss can lie far higher. Over 8 eV ε₁ often grazes zero, so the plasmon can be many eV wide, and another zero could have counted. Its energy hasn't been tested against measurement."], "values": {"unscreened_plasma_energy_of_free_electrons_eV": 5.37, "least_unscreened_plasma_energy_over_polarisations_eV": 3.86, "polarisation_of_plasmon_and_onset": "along a", "lowest_plasmon_eV": 15.38, "interband_onset_eV": null, "reflectance_percent": {"450 nm": 61, "550 nm": 61, "633 nm": 66, "650 nm": 67}, "permittivity_at_633_nm": {"ε1": -9.6, "ε2": 13}, "interband_ε2": {"0.5 eV": 94, "0.75 eV": 55, "1 eV": 39, "1.25 eV": 28, "1.5 eV": 18, "2 eV": 12, "3 eV": 8.2, "5 eV": 4.3}, "plasmonic_quality_−ε1/ε2_at_633_nm": 0.76, "colour_CIELAB": {"L*": 83, "a*": 2, "b*": 2, "C*": 3}, "sunlight_absorbed_by_an_opaque_piece_percent": 29, "daylight_through_a_10_nm_film_percent": 32, "width_of_hyperbolic_range_eV": 0.0, "absorption_of_a_small_sphere_in_water_um2_per_um3": {"400 to 700 nm": 22, "700 to 1350 nm": 3.6}, "mean_interband_ε2_from_800_to_2500_nm": 42}, "structure": {"cell": {"a": 4.514, "b": 13.547, "c": 6.013}, "sites": [["Mg", "4k", 0, 0, 0.2568], ["Mg", "8n", 0, 0.3347, 0.2507], ["Pt", "2b", 0.5, 0, 0], ["Pt", "4i", 0, 0.1638, 0], ["Pt", "4j", 0, 0.1676, 0.5]], "relaxed_in": "r²SCAN", "starting_structure": "a calculated one from the Alexandria database"}, "ground_state": {"method": "r²SCAN", "program": "dft", "energy_above_hull_meV_per_atom": 39, "magnetic_order": "none"}, "notes_on_the_results": {"notes": ["The free electrons' plasma energy is 5.37 eV (6.1 along a, 5.8 along b and 3.9 along c). The plasmon is given for light polarised along a, where the crystal conducts best. That polarisation's ε₁ first rises through zero at 6.87 eV, but with an ε₂ of 2.4 that is too damped to count as a plasmon. With such a loss a zero counts only if its width is under a fifth of its energy, and this one's width is 3.54 eV. The lowest zero that is sharp, or has little loss, is the plasmon at 15.38 eV.", "For light polarised along a, the ε₂ of the transitions between bands is already over 1 at 0.3 eV, the lowest energy that is looked at, so no onset is given. A clear window, in which it stays under 1 just above the plasmon, is looked for only where the plasmon lies under 5 eV.", "At 633 nm, by axis, ε is −12 + 11i along a, −12 + 11i along b and −5.0 + 16i along c. Depending on the polarisation, it reflects 71% along a, 71% along b and 57% along c, a contrast of 14 points.", "The absorption of a small sphere of it in water has no strong, clear peak between 0.5 and 5 eV, but rises to 105 μm² per μm³ by 5 eV. The sphere's plasmon needs ε₁ near −3.5 and a small ε₂.", "From 6.88 eV to 7.13 eV, ε₁ is negative for one polarisation and positive for another. But to count as hyperbolic it has to be larger in size than ε₂ in both, and no such range is 0.05 eV wide. Within that stretch it comes nearest at 6.99 eV, where ε is 0.12 + 2.4i along a, 0.12 + 2.3i along b and −0.14 + 2.8i along c."]}, "run_times": {"this_property": ["r²SCAN single point with independent-particle optics (11 atoms, 320 k-points, 80-point k-mesh for the optics, 157 bands, k·p interpolation between the k-points): 1.8 min on 4 vCPUs (AMD EPYC)."]}}